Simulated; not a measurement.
{"step": "HF* + O* → OH* + F*", "face": "θ-CuAl₂(101)", "about": "Part of a network of reactions for the thermal atomic layer deposition of CuAl2 on itself. The slab was cut from the crystal at rev-vdW-DF2's lattice (a = 6.044, c = 4.870 Å), and is 6.3 Å thick, with its lowest 42% of atoms held and Al and Cu outermost. In rev-vdW-DF2 its surface energy is 20% above that of the lowest face that was tried, (001), at chemical potentials midway between those of the film's equilibria with its two neighbouring solids. In rev-vdW-DF2's tests of this slab with Cl, CO and an adatom, a finer k-mesh than the energies' moved an energy of adsorption by up to 0.03 eV (2.5%), a wider cell (where the site was the same) by 0.01 eV (1.1%), and more held layers by 0.11 eV (10.4%), where the percentages are of those energies' mean size. By rev-vdW-DF2's static energies this ending would take up more Al even at the film's Al-poor limit, so a lone fragment here binds to a face that would probably be partly covered. The film is taken to be this form of the crystal, though it may grow in another, or be amorphous.", "method": "Plane-wave PAW DFT in our DFT code. rev-vdW-DF2 made the structures and vibrations, from starts that learned potentials proposed, and r²SCAN+rVV10, optB88-vdW and RPBE are single points on those structures. optB88-vdW is close kin to rev-vdW-DF2, so their agreement shows little, and RPBE has no dispersion, so it binds large fragments too weakly. A star marks what is adsorbed. Each fragment is alone in its cell on a clean face, where a film that grows is crowded and rough. Energies are electronic, with no zero-point energy unless they say so. The slab is Al48Cu24, with its lowest 30 atoms held, in a cell of 1.41 nm² by 22.5 Å, with a dipole correction. Its k-mesh is 2×2 shifted for structures and 3×3 shifted for energies, which are extrapolated from a Gaussian smearing of 0.2 eV. Each energy had a search for lower electronic states. rev-vdW-DF2's also tested for a magnet, and the other methods have spin only where it found one. Wavenumbers are with the slab held still, so by the reduced mass the stretch of a bond to one of its atoms is too low, by up to about half where that atom is much the lighter. Reactants and products are each at their lowest found, and apart, from runs that aren't among those timed here. Atoms count as bonded within 1.22 times the sum of their covalent radii plus 0.1 Å, and hollows of different stacking aren't told apart.", "search": "The learned potential PET-MAD began 18 scans and 40 guesses with the bonds half made, and refined the lowest, which it also tried at 24 other places. Another learned potential climbed from 32 copies of the lowest tops. DFT tried 1 of the lowest paths, and a lower one may exist. Moves between sites and conformers are taken to be faster than the step. One calculator jumped between all these structures, which is the likely cause of any warning on its trajectory's energy.", "known_errors": ["Against 15 barriers of small molecules on Ru, Rh, Ir and NiAl, derived from measurements (three are those of functionals that match molecular beams, one of them RPBE), the mean absolute error was 0.41 eV (46% of the mean size) in rev-vdW-DF2, 0.50 (55%) in r²SCAN+rVV10, 0.35 (39%) in optB88-vdW and 0.16 (18%) in RPBE. On average rev-vdW-DF2 put the 7 from the gas 0.56 eV (77%) too low, the 5 splittings on the surface 0.29 eV (31%) too low and the 3 recombinations 0.28 eV (22%) too high. In rev-vdW-DF2, 29 differences between them of over 0.2 eV (0.87 on average) were 58% off, and 86% had the right sign. So rev-vdW-DF2 missed our pass mark (0.2 eV and 25%, with differences under 50% off and 85% right in sign). RPBE met it. Trends between faces are barely tested. No measured case had a halogen, a precursor or a large ligand, or was on Mo or a silicide.", "A random 162 steps were searched again on PET-MAD alone, about three times as hard and from another seed. In rev-vdW-DF2 its top was over 0.1 eV lower (about 14% of a typical barrier) in 24, and that much higher in 11. Only 10 of the lower ones were converged saddles that lead to the products, and those were at most 0.5 eV lower.", "As a test of the program alone, VASP made r²SCAN+rVV10 single points on the same structures for 1099 steps of smaller fragments without spin. Its barriers differed from our DFT code's by a mean 0.004 eV (0.6% of their mean size), and by at most 0.03."], "outcome": "The top is a saddle that was converged on DFT's forces, with a negative curvature along its mode. DFT relaxations from its two sides gave the structures before and after it. Those could stop at 0.05 eV/Å, so either may be a shelf and no true minimum.", "top_above_the_reactants_eV": {"rev-vdW-DF2": 0.02, "r²SCAN+rVV10": -0.11, "optB88-vdW": 0.04, "RPBE": 0.11, "range": "0.22 eV, of values near zero (0.15 eV without RPBE)"}, "reaction_energy_eV": {"rev-vdW-DF2": -0.82, "r²SCAN+rVV10": -1.08, "optB88-vdW": -0.78, "RPBE": -1.11, "range": "0.33 eV, 35% of their mean size (0.30 eV without RPBE)", "signs": "agree"}, "rates": {"about": "By transition-state theory, at kT/h over the highest in free energy of the top and the two sides, with no tunnelling, diffusion or count of equivalent paths. Where two fragments meet, a constant is per site, and is to be multiplied by both coverages. The adsorbate's atoms vibrate harmonically on a rigid slab, with imaginary modes and those under 50 cm⁻¹ raised to that, which understates the entropy of what is loosely bound.", "°C": [200, 300, 400], "forward": {"rev-vdW-DF2_zero_point_change_to_the_top_eV": 0.01, "rev-vdW-DF2_prefactor_over_the_top_at_300_°C_per_s": "4.1e+11", "log10_rate_constant_per_s": {"rev-vdW-DF2": [11.4, 11.4, 11.4], "r²SCAN+rVV10": [12.8, 12.5, 12.4], "optB88-vdW": [11.2, 11.2, 11.2], "RPBE": [10.4, 10.6, 10.7], "range": [2.4, 1.9, 1.7], "range_without_RPBE": [1.6, 1.3, 1.2]}}, "backward": {"rev-vdW-DF2_zero_point_change_to_the_top_eV": -0.04, "rev-vdW-DF2_prefactor_over_the_top_at_300_°C_per_s": "7.6e+11", "log10_rate_constant_per_s": {"rev-vdW-DF2": [3.4, 4.9, 5.9], "r²SCAN+rVV10": [2.1, 3.7, 4.9], "optB88-vdW": [3.7, 5.1, 6.1], "RPBE": [-0.7, 1.5, 3.0], "range": [4.4, 3.6, 3.1], "range_without_RPBE": [1.6, 1.4, 1.2]}}}, "in_rev-vdW-DF2": {"apart": {"HF*": "no bond to the slab", "O*": "O to 3 Al", "F*": "F to 1 Al", "OH*": "O to 1 Al and 1 Cu"}, "along_the_path": {"before": {"eV_against_the_top_on_the_structures_mesh": -0.01, "parting_F1–H2_Å": 0.97, "forming_H2–O3_Å": 1.74, "bonded": "F to 1 Al; O to 3 Al"}, "top": {"eV_against_the_top_on_the_structures_mesh": 0.0, "parting_F1–H2_Å": 1.03, "forming_H2–O3_Å": 1.48, "bonded": "F to 1 Al; O to 3 Al"}, "after": {"eV_against_the_top_on_the_structures_mesh": -0.75, "parting_F1–H2_Å": 1.88, "forming_H2–O3_Å": 0.99, "bonded": "F to 1 Al; O to 2 Al"}}, "at_the_top": {"bonds_to_the_slab_Å": {"F1–Al(s)": [2.08], "O3–Al(s)": [1.84, 1.87, 2.0]}, "own_bonds_Å": {"F1–H2": 1.03}, "bader_charge_e": -1.86, "bader_charges_e": {"F1": -0.81, "H2": 0.68, "O3": -1.74}, "work_function_eV": {"clean": 4.6, "with_it": 4.58}, "largest_move_of_a_slab_atom_Å": 0.43, "wavenumbers_cm-1": "73i 98 140 299 426 495 916 960 2358", "structure_Å": "F1 0.00 0.00 1.70; H2 -0.66 -0.51 1.09; O3 -1.22 -0.40 -0.27; Al(s) 0.12 1.08 -0.08; Al(s) -0.44 -1.21 -1.76; Al(s) -2.76 0.60 -0.43"}}, "notes": ["In r²SCAN+rVV10 the top lies below the reactants or the products, so the barrier is only the rise to the higher of those."], "run_times": ["a search for a fragment's poses with the learned potential PET-MAD (74 atoms): 133 s on 16 vCPUs (AMD EPYC).", "a search for a step's saddles with the learned potential PET-MAD (75 atoms): 1,290 s on 16 vCPUs (Intel Xeon).", "rev-vdW-DF2 search for a saddle and its ends in our DFT code, with the learned potential PET-MAD choosing the steps (75 atoms): 193 s on 16 vCPUs (AMD EPYC).", "rev-vdW-DF2 relaxation of a slab in our DFT code (72 atoms): 53 s on 16 vCPUs (Intel Xeon).", "rev-vdW-DF2 single point on a slab in our DFT code, with a search for lower electronic states, 3 runs (72 to 75 atoms): 18 to 285 s each on 16 vCPUs (AMD EPYC, Intel Xeon).", "r²SCAN+rVV10 single point on a slab in our DFT code, with a search for lower electronic states, 2 runs (72 to 75 atoms): 139 to 152 s each on 16 vCPUs (AMD EPYC, Intel Xeon).", "optB88-vdW single point on a slab in our DFT code, with a search for lower electronic states, 2 runs (72 to 75 atoms): 28 to 37 s each on 16 vCPUs (AMD EPYC).", "RPBE single point on a slab in our DFT code, with a search for lower electronic states, 2 runs (72 to 75 atoms): 21 to 31 s each on 16 vCPUs (AMD EPYC).", "searches for saddles and their ends with a learned potential, and not DFT (75 atoms): 24 s on one shared H100.", "rev-vdW-DF2 force constants of an adsorbate by finite differences in our DFT code (75 atoms): 226 s on 16 vCPUs (AMD EPYC)."]}